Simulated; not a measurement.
{"formula": "C9H7BrCuN3O2", "space_group": "P-1", "property": "surface energy and band edges", "of": {"face": "(1 1 1)", "termination": "OH2 (out of C4O2H4), with C4OH2 (out of C4O2H4) at 0.27 Å and CuC4N2H at 0.61 Å beneath it as cut"}, "method": {"name": "r²SCAN+rVV10 on a slab, with HSE06 for the band edges that are marked so", "program": "dft", "known_error": "In our tests on ten faces, ionisation energies were on average 0.4 eV off in HSE06 and 0.8 in r²SCAN, and up to 1.1 and 1.7 too low (MgO), and seven faces' affinities 0.3 and 0.4 eV off on average, and up to 0.9 and 1.2; the surface energy is untested."}, "notes": ["Layers, chains or molecules can stay where the learned potential left them, with forces under the limit, so the outer atoms' moves are unsure.", "The cut isn't flat, but goes round some atoms.", "The slab is bare and stoichiometric. A learned potential (PET-OMat) chose its cut and starting positions, from which r²SCAN+rVV10 relaxed it, with its middle held. A reconstruction may have been missed.", "The remaining notes are on the crystal's structure and ground state.", "r²SCAN binds monovalent Cu in halides too weakly against divalent Cu and the metal, by 0.3 to 0.5 eV for each Cu atom in our tests against measurement. So it makes the real CuCl, CuBr and CuI unstable, and halides with less Cu too stable.", "r²SCAN+rVV10 puts Cu's and Ag's filled d levels too high, so such a compound's gap is typically 0.6 to 1.1 eV too narrow, and can close."], "caution": "Some of these results are doubtful; see the notes after them.", "structure": {"cell": {"a": 3.817, "b": 6.545, "c": 18.877, "alpha": 93.52, "beta": 91.83, "gamma": 96.35}, "sites": [["Cu", "2i", 0.1232, 0.198, 0.0222], ["C", "2i", -0.0036, 0.9107, 0.8284], ["C", "2i", 0.1529, 0.6196, 0.8501], ["C", "2i", 0.2036, 0.8342, 0.4307], ["C", "2i", 0.474, 0.3469, 0.746], ["C", "2i", 0.3789, 0.5392, 0.7302], ["C", "2i", 0.442, 0.5116, 0.3894], ["C", "2i", 0.3482, 0.7053, 0.3745], ["C", "2i", 0.6106, 0.2255, 0.6935], ["C", "2i", 0.4215, 0.6113, 0.6627], ["O", "2i", 0.1733, 0.78, 0.492], ["O", "2i", 0.1117, 0.0097, 0.4103], ["N", "2i", -0.0023, 0.2254, 0.1198], ["N", "2i", 0.1303, 0.8487, 0.7688], ["N", "2i", 0.2309, 0.6619, 0.783], ["H", "2i", 0.1113, 0.9444, 0.1639], ["H", "2i", 0.2106, 0.4835, 0.8757], ["H", "2i", 0.0076, 0.0892, 0.4509], ["H", "2i", 0.4416, 0.2914, 0.7986], ["H", "2i", 0.4072, 0.4571, 0.442], ["H", "2i", 0.6843, 0.0757, 0.7049], ["H", "2i", 0.345, 0.7605, 0.6516], ["Br", "2i", 0.4027, 0.7583, 0.053]], "relaxed_in": "r²SCAN+rVV10", "starting_structure": "a measured one from the Crystallography Open Database", "slab": {"atoms": 276, "thickness_A": 18.3, "surface_cell": {"a": 7.93, "b": 19.38, "gamma": 85.5}}}, "values": {"surface_energy_J_per_m2": 0.21, "ionisation_energy_eV": 4.52, "electron_affinity_eV": 3.34, "ionisation_energy_hse06_eV": 5.31, "electron_affinity_hse06_eV": 3.03, "gap_at_face_eV": 1.18, "tensile_surface_stress_averaged_over_directions_N_per_m": 0.2, "outer_atoms_move_out_from_slab_middle_A": {"O": 0.44, "H": {"least": 0.32, "greatest": 0.66}}}, "ground_state": {"method": "r²SCAN+rVV10", "program": "dft", "energy_above_hull_meV_per_atom": 228, "magnetic_order": "none"}, "notes_on_the_results": {"notes": ["Relaxing moves Cu atoms by up to 1.1 Å, so the values are of a face that has rearranged, and may no longer end as it was cut.", "The cut breaks 1.3 Cu–Br (2.34 Å) bonds per nm², besides 1.3 H···O (1.56 Å) hydrogen bonds, for the two new faces together.", "Another cut of this face gives 0.16 J/m².", "The remaining notes are on the crystal's structure and ground state.", "The crystal's relaxation moved far from the starting structure.", "Its volume ends 10% smaller and its cell's b ends 13% shorter than in the measured structure from which it began. The calculation leaves out thermal and zero-point expansion."]}, "run_times": {"this_property": ["The learned potential PET-OMat, first guess at the structure, which DFT may not use (46 atoms): 37 s on 4 vCPUs (AMD EPYC).", "The learned potential PET-OMat, screening and relaxations of candidate slabs, 6 runs: from 7 s (at most 128 atoms) to 28 min (at most 200 atoms, 11 faces) on 16 vCPUs (AMD EPYC), summing to 57 min.", "r²SCAN+rVV10 relaxation in a fixed cell, 10 runs (3 k-points, cell with vacuum): from 2.0 min (184 atoms, 14 steps) to 6.7 min (276 atoms, 22 steps) on 16 vCPUs (AMD EPYC), summing to 35 min.", "r²SCAN+rVV10 single point, 18 runs: from 11 s (46 atoms, 32 k-points) to 1.9 min (276 atoms, 6 k-points, cell with vacuum) on 16 vCPUs (AMD EPYC), summing to 17 min.", "r²SCAN+rVV10 single point with band energies, 7 runs: from 7 s (46 atoms, 18 k-points, bands at 1 k-point) to 3.5 min (276 atoms, 6 k-points, bands at 11 k-points, cell with vacuum) on 16 vCPUs (AMD EPYC), summing to 16 min.", "HSE06 single point with band energies (46 atoms, 36 k-points, bands at 4 k-points): 79 s on 32 vCPUs (AMD EPYC).", "HSE06 single point, 5 runs (184 atoms, 2 k-points, cell with vacuum): 2.5 to 3.3 min each on 16 vCPUs (AMD EPYC), summing to 14 min.", "Together these used 38 vCPU-hours.", "These runs were for 5 cuts of its faces together."]}}